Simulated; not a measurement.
{"formula": "Y4Zr3O12", "space_group": "P-1", "property": "lattice thermal conductivity", "of": {"temperature_K": 600}, "method": {"name": "the phonons' Boltzmann equation with three-phonon, four-phonon and isotope scattering, and wave-like tunnelling between branches, on forces from r²SCAN", "program": "The DFT code, phono3py 4.13 and FourPhonon 1.3, with our own scripts for the force constants", "known_error": "In our test of r²SCAN near 300 K on 7 crystals with such strongly damped phonons, it was typically a factor of 1.4 from the measured value, and mostly too low."}, "notes": ["The crystal is taken as perfectly ordered, and any mixing of its elements on one kind of site, as in a solid solution, would usually lower the conductivity, and greatly if their masses differ widely.", "The conductivity is a mean over directions, for the perfect lattice as it is at 0 K, whether or not that survives to this temperature.", "The force constants were fitted to the forces in 142 randomly displaced supercells, with Born charges found by perturbation theory with r²SCAN.", "The strongest bonds set the cubic forces' share, which says little of a loosely held atom.", "The carriers' medians are weighted by the heat that each mode carries, and that of the free path needn't be the product of the other two. These medians follow whichever modes still carry the heat, so more scattering can raise them.", "Branches are counted from the lowest at each wavevector.", "The phonons' mesh has 343 wavevectors, and a listed mode's share of the heat is that of all its equivalent wavevectors together. The modes nearest Γ also stand for the longer waves that the mesh misses, so their shares, and those of the lowest frequencies, depend on the mesh.", "Tunnelling between branches is in the conductivity, and is left out of the shares of the heat and of the medians.", "The grains' walls are taken to scatter every phonon. The values by axis within one grain have the bulk crystal's tunnelling.", "An element's sites are numbered in the order in which the structure lists them.", "Wavevectors q are in the reciprocal axes of the conventional cell.", "The remaining notes are on the crystal's structure and ground state.", "The gap in r²SCAN is typically 20 to 30% too narrow, by our tests."], "caution": "Some of these results are doubtful; see the notes after them.", "values": {"conductivity_W_per_m_K": 3.4, "conductivity_by_axis_W_per_m_K": {"a": 3.4, "b": 3.9, "c": 3.0}, "principal_conductivities_W_per_m_K": [3.0, 3.4, 3.9], "isotopically_pure_conductivity_W_per_m_K": 3.4, "conductivity_in_100_nm_grains_W_per_m_K": 2.8, "conductivity_by_axis_within_one_100_nm_grain_W_per_m_K": {"a": 2.7, "b": 3.1, "c": 2.5}, "frequency_below_which_heat_is_carried_in_100_nm_grains_cm-1": {"50%": 79, "90%": 236}, "percent_of_heat_by_the_lowest_three_branches_in_100_nm_grains": 70, "lattice_thermal_diffusivity_mm2_per_s": 1.2, "isochoric_heat_capacity_MJ_per_m3_K": 2.92, "heat_carriers": {"median_free_path_nm": 24, "median_speed_km_per_s": 3.6, "median_lifetime_ps": 4.7, "percent_of_heat_capacity_that_carries_half_the_heat": 0.46}, "frequency_below_which_heat_is_carried_cm-1": {"50%": 66, "90%": 197}, "percent_of_heat_by_frequency_cm-1": {"0 to 50": 32, "50 to 100": 42, "100 to 150": 11, "150 to 200": 6, "200 to 250": 3, "250 to 300": 1, "300 to 350": 1, "over 350": 4}, "percent_of_heat_by_branch": {"1": 23, "2": 33, "3": 22, "4": 2, "5": 2, "6": 1, "7 to 57": 17}, "modes_that_carry_the_most_heat": [{"branch": 3, "at": "q = (0, 1/7, 0)", "equivalent_wavevectors": 2, "frequency_cm-1": 57, "speed_km_per_s": 7.2, "lifetime_ps": 9.7, "percent_of_heat": 3.3}, {"branch": 3, "at": "q = (1/7, 0, 0)", "equivalent_wavevectors": 2, "frequency_cm-1": 55, "speed_km_per_s": 6.9, "lifetime_ps": 8.4, "percent_of_heat": 2.7}, {"branch": 1, "at": "q = (0, 1/7, 0)", "equivalent_wavevectors": 2, "frequency_cm-1": 31, "speed_km_per_s": 3.9, "lifetime_ps": 26, "percent_of_heat": 2.6}, {"branch": 2, "at": "q = (1/7, 0, 0)", "equivalent_wavevectors": 2, "frequency_cm-1": 32, "speed_km_per_s": 4.1, "lifetime_ps": 23, "percent_of_heat": 2.6}, {"branch": 2, "at": "q = (0, 1/7, 0)", "equivalent_wavevectors": 2, "frequency_cm-1": 33, "speed_km_per_s": 4.2, "lifetime_ps": 20, "percent_of_heat": 2.4}, {"branch": 2, "at": "q = (1/7, −1/7, 0)", "equivalent_wavevectors": 2, "frequency_cm-1": 39, "speed_km_per_s": 3.9, "lifetime_ps": 24, "percent_of_heat": 2.3}, {"branch": 2, "at": "q = (0, 0, 1/7)", "equivalent_wavevectors": 2, "frequency_cm-1": 30, "speed_km_per_s": 3.9, "lifetime_ps": 23, "percent_of_heat": 2.3}, {"branch": 2, "at": "q = (1/7, 0, −1/7)", "equivalent_wavevectors": 2, "frequency_cm-1": 41, "speed_km_per_s": 4.0, "lifetime_ps": 22, "percent_of_heat": 2.3}], "heat_capacity_weighted_anharmonic_linewidth_percent_of_frequency": 4.6, "cubic_forces_at_classical_thermal_displacements_percent_of_harmonic": 19, "four_phonon_percent_of_heat_carrying_phonons_scattering": 7, "tunnelling_percent_of_conductivity": 24}, "structure": {"cell": {"a": 6.318, "b": 6.37, "c": 6.552, "alpha": 99.88, "beta": 98.48, "gamma": 99.61}, "sites": [["Y", "2i", 0.3027, 0.1345, 0.6097], ["Y", "2i", 0.3871, 0.6996, 0.8659], ["Zr", "1a", 0, 0, 0], ["Zr", "2i", 0.1518, 0.6025, 0.3301], ["O", "2i", 0.0224, 0.6788, 0.8823], ["O", "2i", 0.0787, 0.9126, 0.3046], ["O", "2i", 0.1716, 0.4303, 0.5746], ["O", "2i", 0.3138, 0.0662, 0.9406], ["O", "2i", 0.4114, 0.8115, 0.5657], ["O", "2i", 0.4137, 0.5837, 0.1795]], "relaxed_in": "r²SCAN", "starting_structure": "a calculated one from the Materials Project"}, "ground_state": {"method": "r²SCAN", "program": "dft", "energy_above_hull_meV_per_atom": 0, "magnetic_order": "none"}, "notes_on_the_results": {"notes": ["The direction of the lowest principal value lies 3° from c.", "The conductivity would be 6% higher without four-phonon scattering, and unchanged in the relaxation-time approximation.", "Our own correction for the longest sound waves, which phono3py's mesh samples poorly, gives 14% of the conductivity.", "Tunnelling isn't calculated again for the mean values without four-phonon scattering, with one isotope of each element and in grains, but is held at 0.83 W/(m K).", "By the fitted force constants, the lowest optical mode at Γ is 118 cm⁻¹, with 47% of its kinetic energy on O (40% on O1), 35% on Zr (19% on Zr1 and 16% on Zr2) and 18% on Y (11% on Y1); and the lowest mode of the waves that double the cell, at q = (1/2, 0, 1/2), is 74 cm⁻¹, with 40% of its kinetic energy on Zr (40% on Zr2), 30% on Y (20% on Y2 and 10% on Y1) and 30% on O (11% on O1).", "At 600 K its phonons are strongly damped. Heat then also shifts their frequencies, which is left out, and can change the value by a third or more.", "A separate calculation of its harmonic spectrum, by frozen waves, found no imaginary mode at its own wavevectors."]}, "run_times": {"this_property": ["Drawing of randomly displaced supercells: 3 s on 4 vCPUs (AMD EPYC).", "r²SCAN single point, 120 runs: from 7 s (95 atoms, 2 k-points) to 26 s (95 atoms, 2×2×2 k-mesh) on 16 vCPUs (AMD EPYC), summing to 24 min.", "r²SCAN single point, 26 runs: from 17 s to 21 s (both of those: 57 atoms, 4 k-points) on 4 vCPUs (AMD EPYC), summing to 8.6 min.", "r²SCAN DFPT permittivity and Born charges with their ground state (19 atoms, 48 k-points, further k-points of its own for the field's response): 25 s on 4 vCPUs (AMD EPYC 9R45).", "phono3py and FourPhonon, phonon Boltzmann transport with three-phonon scattering and randomly sampled four-phonon processes, after a fit of force constants to given forces (19 atoms, 343 three-phonon q-points): 15 min on 16 vCPUs (AMD EPYC).", "Together these used 11 vCPU-hours."]}}